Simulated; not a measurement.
{"formula": "NaHF2", "space_group": "Pnnm", "property": "band gap", "method": {"name": "HSE06, without phonons or spin–orbit coupling, but for the values that name the coupling", "program": "dft"}, "structure": {"cell": {"a": 4.689, "b": 5.495, "c": 3.378}, "sites": [["Na", "2a", 0, 0, 0], ["H", "2c", 0, 0.5, 0], ["F", "4g", 0.1989, 0.3819, 0]], "relaxed_in": "r²SCAN", "starting_structure": "a calculated one from the Materials Cloud three-dimensional crystals database, as copied in the data set Massive Atomic Diversity"}, "values": {"band_gap_eV": 9.49, "gap_type": "direct", "valence_top_at": "Γ", "conduction_bottom_at": "Γ", "least_direct_gap_eV": 9.49, "band_gap_with_spin_orbit_eV": 9.49}, "ground_state": {"method": "r²SCAN", "program": "dft", "energy_above_hull_meV_per_atom": 0, "band_gap_eV": 8.11, "magnetic_order": "none"}, "notes_on_the_results": {"notes": ["Spin–orbit coupling doesn't change the gap in r²SCAN on this structure, and so is taken not to change HSE06's."], "on_the_method": {"known_error": "In our tests on 19 halides to which it gave over 6 eV, HSE06 was 2 eV narrower than the measured gap on average."}}, "run_times": {"this_property": ["HSE06 single point with band energies (8 atoms, 64 k-points, bands at 1 k-point): 9 s on 16 vCPUs (AMD EPYC).", "r²SCAN+SOC single point with band energies (8 atoms, 120 k-points, with a search for the band edges over many further k-points): 11 s on 16 vCPUs (AMD EPYC).", "Together these used 5.3 vCPU-minutes.", "Of these, the runs added for a study of the band edges with spin–orbit coupling (methods run: r²SCAN+SOC) used 2.9 vCPU-minutes.", "A calculation may also rest on runs that weren't added for it."]}}